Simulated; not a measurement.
{"reaction": "WOCl4(OH2) → WOCl4 + H2O", "what": "Loss of OH2 from aquatetrachlorooxotungsten as a neutral molecule, in the gas", "ligands": {"OH2": "aqua"}, "about": "Each species is calculated as one uncharged molecule in vacuum, in its lowest form found, whatever its form in a real solid, liquid or vapour. Molecules are chosen to fill series, and some have never been made.", "series": ["Loss of L from WOCl4L as a neutral molecule, in the gas"], "method": {"program": "The DFT code, in Gaussian basis sets, with all electrons and scalar relativity (X2C).", "structures": "Shapes, conformers and spins were searched with the learned potential OrbMol-v2. The lowest few of each spin were then relaxed in PBE0-D3(BJ), which also gave the harmonic vibrations. That used x2c-TZVPPall on C and H, and the energies' basis on other atoms.", "energies": "Single points on those structures, each with a search for lower electronic states, in x2c-TZVPPall (quadruple zeta from K on) with added diffuse functions, and with no counterpoise correction. Open shells are unrestricted, and so is a singlet where that lowers it. Each species has the spin that is lowest in ωB97M-V, which is the main method. ωB97M(2) is a double hybrid.", "CCSD(T)": "On restricted Hartree–Fock orbitals, in x2c-TZVPPall, plus MP2's change on going to x2c-QZVPPall with added diffuse functions. Hf to Hg instead have cc-pwCVTZ-PP and cc-pwCVQZ-PP, with core potentials. The valence is correlated, with any shells just under it, and the rest is frozen. It isn't extrapolated to a complete basis.", "thermal_terms": "An ideal gas at 1 bar, of rigid rotors with PBE0-D3(BJ)'s unscaled harmonic vibrations. The entropy of modes under about 100 cm⁻¹ is damped by Grimme's formula. Only one conformer counts, so entropies and free energies of floppy molecules are rough. All the methods share these terms, and the spin–orbit shift.", "charges_and_bond_orders": "Intrinsic charges and spin populations come from the DFT code's own form of intrinsic atomic orbitals, and bond orders are Wiberg–Mayer indices in similar orbitals.", "spin_orbit_coupling": "Its shift is that of self-consistent two-component PBE0, in a triple-zeta basis with spin–orbit core potentials on heavy atoms. A light degenerate radical has its first-order lowering instead, and a free F, Cl or Br atom has its hydride's shift plus that lowering (an atom's from the DFT code's built-in PBE atom)."}, "check_against_measurements": "On 25 measured binding enthalpies of neutral ligands (mostly CO on transition metals, and amines and ethers on group 13), ωB97M-V is off by a mean of 13 kJ/mol (12%), and misses the marks that were set beforehand. Its changes between like molecules are 52% off, and 23 of the 27 clear ones have the right sign. The other methods' mean errors are PBE0-D3(BJ) 14% (a miss), r²SCAN-D4 17% (a miss), ωB97M(2) 27% (a miss), CCSD(T) 9.9% on 18. CCSD(T)'s leaves out 2 cases with a free Cu atom or opposed spins, withheld by a rule made after this check showed that such values can be far off.", "check_of_the_search": "Of 139 random reactions that were searched again, with 2.5 times the effort and other random starts, 0 of 263 species and 2 of 32 saddles came out over 4 kJ/mol lower. The largest fall in a barrier was 41 kJ/mol (13%). The reaction enthalpies moved by a mean of 0.1 kJ/mol (0.04%). That leaves out 1 whose repeat hadn't ended.", "products_less_reactants": {"enthalpy_at_298_K_kJ_per_mol": {"ωB97M-V": 60.6, "PBE0-D3(BJ)": 53.7, "r²SCAN-D4": 57.4, "ωB97M(2)": 61.7, "CCSD(T)": 58.6}, "agreement": "The 5 values agree on its sign. They span 8 kJ/mol, or 13% of ωB97M-V's.", "its_parts_kJ_per_mol": {"ωB97M-V electronic energy": 68.2, "spin–orbit shift": -0.6, "PBE0-D3(BJ) zero-point energy": -9.2, "heating to 298 K": 2.1}, "PBE0-D3(BJ)_entropy_at_298_K_J_per_mol_K": 126, "ωB97M-V_Gibbs_energy_at_1_bar_kJ_per_mol": {"298 K": 23, "500 K": -3, "700 K": -28}, "D3(BJ)_dispersion's_part_of_PBE0's_value_kJ_per_mol": 9.9}, "the_broken_bond_in_PBE0-D3(BJ)": {"ligand": "OH2", "distances_Å": {"W–O": 2.42}, "bond_order": 0.18, "relaxed_force_constant_N_per_m": 52, "ligand's_intrinsic_charge_e": 0.09, "ligand's_Bader_charge_e": 0.04, "electronic_energy_to_part_the_unrelaxed_fragments_kJ_per_mol": 75, "their_relaxation_afterwards_kJ_per_mol": {"the rest": -13, "the ligand": 0}}, "ceilings_on_the_rate": {"method": "A rough ceiling, as no path was searched: the equilibrium constant, times the rate at which the two products would rejoin if every collision of hard spheres 5 Å across did so, and at most kT/h. A barrier to rejoining, a change of spin or the need to line up makes the real rate lower, perhaps by powers of ten. It's the forward rate alone, in the high-pressure limit, so a small molecule at a reactor's pressure can be far slower, and a surface far faster. The rates aren't checked against measurements, and an error of 10 kJ/mol changes one 8-fold at 300 °C. The methods share their entropies, whose error can be tenfold too, and isn't in the spread.", "200 °C": {"log10_of_the_rate_per_s": {"ωB97M-V": 9.9, "PBE0-D3(BJ)": 10.7, "r²SCAN-D4": 10.3, "ωB97M(2)": 9.8, "CCSD(T)": 10.1}, "spread_across_methods_in_powers_of_ten": 0.9, "in_ωB97M-V": {"set_by": "the products' parting", "ΔH_kJ_per_mol": 59, "log10_of_the_prefactor_of_exp(−ΔH/RT)_per_s": 16.4}}, "300 °C": {"log10_of_the_rate_per_s": {"ωB97M-V": 11.0, "PBE0-D3(BJ)": 11.6, "r²SCAN-D4": 11.3, "ωB97M(2)": 10.9, "CCSD(T)": 11.2}, "spread_across_methods_in_powers_of_ten": 0.7, "in_ωB97M-V": {"set_by": "the products' parting", "ΔH_kJ_per_mol": 57, "log10_of_the_prefactor_of_exp(−ΔH/RT)_per_s": 16.2}}, "400 °C": {"log10_of_the_rate_per_s": {"ωB97M-V": 11.8, "PBE0-D3(BJ)": 12.3, "r²SCAN-D4": 12.0, "ωB97M(2)": 11.7, "CCSD(T)": 11.9}, "spread_across_methods_in_powers_of_ten": 0.6, "in_ωB97M-V": {"set_by": "the products' parting", "ΔH_kJ_per_mol": 56, "log10_of_the_prefactor_of_exp(−ΔH/RT)_per_s": 16.1}}}, "species": [{"species": "WOCl4(OH2)", "name": "aquatetrachlorooxotungsten", "formula": "H2Cl4O2W", "spin": "singlet", "starts_relaxed": {"by the learned potential": 40, "by DFT, until clearly higher": 1}, "in_PBE0-D3(BJ)": {"bonds_to_the_centre": [{"ligand": "O", "count": 1, "distances_Å": {"W–O": 1.665}, "bond_order": 2.01, "relaxed_force_constant_N_per_m": 1008, "ligand's_intrinsic_charge_e": -0.39}, {"ligand": "Cl", "count": 2, "distances_Å": {"W–Cl": 2.304}, "bond_order": 0.83, "relaxed_force_constant_N_per_m": 161, "ligand's_intrinsic_charge_e": -0.32}, {"ligand": "Cl", "count": 1, "distances_Å": {"W–Cl": 2.284}, "bond_order": 0.89, "relaxed_force_constant_N_per_m": 234, "ligand's_intrinsic_charge_e": -0.28}, {"ligand": "Cl", "count": 1, "distances_Å": {"W–Cl": 2.315}, "bond_order": 0.82, "relaxed_force_constant_N_per_m": 203, "ligand's_intrinsic_charge_e": -0.34}, {"ligand": "OH2", "count": 1, "distances_Å": {"W–O": 2.42}, "bond_order": 0.18, "relaxed_force_constant_N_per_m": 52, "ligand's_intrinsic_charge_e": 0.09}], "angles_degrees": {"Cl–W–Cl": [88, 89, 158, 162], "Cl–W–O": [79, 81, 82, 98, 99, 101], "O–W–O": [179]}, "centre's_charge_e": {"intrinsic": 1.55, "Bader": 2.73}, "dipole_moment_D": 3.59, "highest_filled_level_eV": -8.7, "orbital_gap_eV": 4.11, "zero_point_energy_kJ_per_mol": 89.1, "entropy_at_298_K_J_per_mol_K": 446, "strongest_harmonic_infrared_bands_[cm⁻¹,km/mol]": [[370, 292], [482, 280], [1085, 109], [1612, 107], [3916, 86]], "atoms_Å": "W 0.000 0.000 0.000; O -1.374 0.702 -0.626; Cl 0.951 1.797 1.085; Cl 1.426 0.354 -1.748; Cl -0.262 -2.177 -0.705; Cl -0.865 -0.656 2.045; O 1.973 -1.030 0.950; H 1.806 -1.949 1.178; H 2.239 -0.580 1.757"}}, {"species": "WOCl4", "name": "tetrachlorooxotungsten", "formula": "Cl4OW", "spin": "singlet", "starts_relaxed": {"by the learned potential": 16, "by DFT, until clearly higher": 3}, "in_PBE0-D3(BJ)": {"bonds_to_the_centre": [{"ligand": "O", "count": 1, "distances_Å": {"W–O": 1.662}, "bond_order": 1.98, "relaxed_force_constant_N_per_m": 1019, "ligand's_intrinsic_charge_e": -0.4}, {"ligand": "Cl", "count": 4, "distances_Å": {"W–Cl": 2.281}, "bond_order": 0.89, "relaxed_force_constant_N_per_m": 235, "ligand's_intrinsic_charge_e": -0.28}], "angles_degrees": {"Cl–W–Cl": [87, 152], "Cl–W–O": [104]}, "centre's_charge_e": {"intrinsic": 1.54, "Bader": 2.67}, "dipole_moment_D": 0.58, "highest_filled_level_eV": -8.94, "orbital_gap_eV": 4.01, "zero_point_energy_kJ_per_mol": 23.2, "entropy_at_298_K_J_per_mol_K": 383, "strongest_harmonic_infrared_bands_[cm⁻¹,km/mol]": [[154, 31], [264, 3], [391, 299], [411, 6], [1092, 89]], "atoms_Å": "W 0.000 0.000 0.000; O -0.677 -0.722 1.335; Cl -1.793 0.533 -1.306; Cl 0.365 -1.734 -1.436; Cl 2.242 -0.050 0.422; Cl 0.086 2.213 0.551"}}, {"species": "H2O", "name": "water", "formula": "H2O", "smiles": "O", "spin": "singlet"}], "run_times": ["search over shapes, conformers and spins, with the learned potential OrbMol-v2, 3 runs (3 to 9 atoms): 13 to 50 s each on 4 vCPUs (AMD EPYC).", "PBE0-D3(BJ) relaxations and vibrations, in the DFT code (9 atoms): 357 s on 8 vCPUs (AMD EPYC).", "single points in four functionals, with PBE0's charges and bond orders, in the DFT code (9 atoms): 135 s on 8 vCPUs (AMD EPYC).", "PBE0-D3(BJ) relaxations and vibrations, in the DFT code, 2 runs (3 to 6 atoms): 7 to 598 s each on 4 vCPUs (AMD EPYC).", "single points in four functionals, with PBE0's charges and bond orders, in the DFT code, 2 runs (3 to 6 atoms): 13 to 90 s each on 4 vCPUs (AMD EPYC).", "PBE0 single points without and with spin–orbit coupling, in the DFT code, 3 runs (3 to 9 atoms): 3 to 23 s each on 4 vCPUs (AMD EPYC).", "CCSD(T) in a triple-zeta basis, and MP2 in a quadruple-zeta one, in the DFT code, 2 runs (6 to 9 atoms): 43 to 189 s each on 16 vCPUs (AMD EPYC).", "CCSD(T) in a triple-zeta basis, and MP2 in a quadruple-zeta one, in the DFT code (3 atoms): 3 s on 4 vCPUs (AMD EPYC).", "PBE0-D3(BJ) single points of the two unrelaxed fragments, in the DFT code (6 atoms): 23 s on 4 vCPUs (AMD EPYC)."]}